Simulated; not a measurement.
{"formula": "Mg2In2S5", "space_group": "R3m", "property": "refractive index and optical absorption", "method": {"name": "r²SCAN+rVV10 by independent particles, moved to HSE06's gap, without excitons, local fields, phonons or spin–orbit coupling", "program": "dft", "known_error": "In our tests on 54 crystals with direct gaps over 1.2 eV, it missed the refractive index measured below the gap by 3% on average, while Abbe numbers were about a quarter too high, and absorption near the edge was often only half the measured."}, "notes": ["Local fields would lower the index and the absorption most for light polarised perpendicular to its layers. In our tests on four layered semiconductors, that index less the one within the layers was 0.2 to 0.6 too high, so a large birefringence may be half the real one, and a small one many times too small or of the wrong sign.", "The onsets share the error of HSE06's gap. In our tests on 150 semiconductors to which it gave 1 to 4 eV, HSE06 missed the measured gap by 0.3 eV on average, and was up to about 1 eV too narrow in ionic ones.", "The remaining notes are on the crystal's structure and ground state.", "The gap in r²SCAN+rVV10 is typically 20 to 30% too narrow, by our tests."], "caution": "Some of these results are doubtful; see the notes after them.", "values": {"refractive_index_at_long_wavelengths": 2.36, "electronic_permittivity": 5.59, "refractive_index_at_589_nm": 2.61, "refractive_index_at_589_nm_by_polarisation": {"across c": 2.57, "along c": 2.69}, "birefringence_at_long_wavelengths": 0.048, "birefringence_at_589_nm": 0.125, "abbe_number": null, "onset_of_direct_absorption_at_1_per_μm_eV": 2.24, "onset_above_band_gap_eV": 0.35, "onset_of_direct_absorption_at_10_per_μm_eV": 2.8, "direct_absorption_at_589_nm_per_μm": 0.43, "efficiency_of_an_ideal_solar_cell_0.5_μm_thick_by_direct_absorption_percent": 16.0}, "structure": {"cell": {"a": 4.049, "c": 43.906}, "sites": [["Mg", "3a", 0, 0, 0], ["Mg", "3a", 0, 0, 0.1615], ["In", "3a", 0, 0, 0.4103], ["In", "3a", 0, 0, 0.5808], ["S", "3a", 0, 0, 0.0916], ["S", "3a", 0, 0, 0.2189], ["S", "3a", 0, 0, 0.3524], ["S", "3a", 0, 0, 0.4798], ["S", "3a", 0, 0, 0.9457]], "relaxed_in": "r²SCAN+rVV10", "starting_structure": "a calculated one from the Alexandria database"}, "ground_state": {"method": "r²SCAN+rVV10", "program": "dft", "energy_above_hull_meV_per_atom": 117, "magnetic_order": "none"}, "notes_on_the_results": {"notes": ["Every transition is moved up by 0.51 eV, which makes the least direct gap 2.06 eV, as in HSE06. The band gap in HSE06 is 1.89 eV, and without phonons nothing is absorbed between the two.", "The transition across r²SCAN+rVV10's least direct gap, at Γ, is weak: its Kane energy 2|p|²/m is 0.99 eV, as a mean over polarisations (1.5 across c and 0.00 along c). That is summed over the 2 transitions within about 0.03 eV of the lowest. The first transition at that point whose mean Kane energy is 1 eV or more lies 0.20 eV higher.", "Some polarisation reaches 1 per μm at 2.16 eV, and at 2.25 eV all of them do, a spread of 0.10 eV. By axis, it is first reached at 2.16 eV across c and 2.25 eV along c.", "Up to 9 eV, the mean ε₂, smoothed by 0.1 eV, has peaks of 2.1 at 3.0 eV, 6.2 at 5.3 eV and 8.4 at 7.0 eV.", "Light of 589 nm lies above the direct gap, so the index there is the real part of a complex one, which we haven't tested and which can change fast with the wavelength. The mean index rises by 0.1765 from 656 to 486 nm, for an Abbe number of 9.1, which doesn't count, since the crystal absorbs at or near those wavelengths.", "Sunlight (AM1.5G) offers 17.3 mA/cm² above the band gap of 1.89 eV, of which a film 500 nm thick on a mirror, with no reflection at its front, absorbs 11.0 by direct transitions. With only the radiative loss of a perfect absorber with that gap, a film's efficiency would be 16.0%."]}, "run_times": {"this_property": ["HSE06 single point with band energies (9 atoms, 100 k-points, bands at 3 k-points): 34 s on 16 vCPUs (AMD EPYC).", "r²SCAN+rVV10 single point with independent-particle optics (9 atoms, 100 k-points, 78 bands, k·p interpolation between the k-points): 45 s on 4 vCPUs (AMD EPYC).", "r²SCAN+rVV10 single point with independent-particle optics (9 atoms, 100 k-points, 1 k-point for the optics, 16 empty bands): 27 s on 4 vCPUs (AMD EPYC).", "Together these used 14 vCPU-minutes."]}}